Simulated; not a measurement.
{"formula": "C24H10Cl4N2", "space_group": "C2/c", "property": "Bader charges", "method": {"name": "r²SCAN+rVV10, with Bader's analysis of the density", "program": "our DFT code", "known_error": "In our tests on over 100 crystals, our DFT code's and VASP's mean charges of an element differed by 0.01 e in the median, and by about 0.3 e at most, in perchlorates, where our DFT code's match a calculation with all the electrons."}, "notes": ["Sites are numbered by element in the order of the structure's list, and are given only where an element's atoms differ by 0.05 e or more.", "A Bader charge is not an oxidation state: in a salt it's usually smaller, and in an alloy it also counts how the atoms share the space.", "Our own script averages the atoms' charges, and gives any maximum of the density on a bond between two like atoms of a non-metal or metalloid to those atoms."], "caution": "The crystal's structure or ground state is in some doubt; see the notes after the results.", "structure": {"cell": {"a": 11.682, "b": 15.601, "c": 10.491, "beta": 104.28}, "sites": [["C", "4e", 0, 0.1481, 0.25], ["C", "4e", 0, 0.3284, 0.25], ["C", "8f", 0.0437, 0.1928, 0.1563], ["C", "8f", 0.0452, 0.283, 0.1586], ["C", "8f", 0.0861, 0.1487, 0.059], ["C", "8f", 0.1473, 0.2826, 0.7379], ["C", "8f", 0.1534, 0.3715, 0.7342], ["C", "8f", 0.1809, 0.1413, 0.6462], ["C", "8f", 0.1851, 0.2329, 0.645], ["C", "8f", 0.1963, 0.413, 0.6385], ["C", "8f", 0.2186, 0.0941, 0.5556], ["C", "8f", 0.23, 0.2747, 0.5469], ["C", "8f", 0.2352, 0.3658, 0.5436], ["H", "8f", 0.1142, 0.2505, 0.8132], ["H", "8f", 0.125, 0.409, 0.8078], ["H", "8f", 0.1465, 0.1106, 0.7218], ["H", "8f", 0.201, 0.4825, 0.6368], ["H", "8f", 0.2134, 0.0246, 0.5563], ["N", "8f", 0.1201, 0.1147, 0.9774], ["Cl", "4e", 0, 0.039, 0.25], ["Cl", "4e", 0, 0.4376, 0.25], ["Cl", "8f", 0.1045, 0.3363, 0.0488]], "relaxed_in": "r²SCAN+rVV10", "starting_structure": "a measured one from the Crystallography Open Database"}, "values": {"mean_charges_e": {"C": 0.1, "H": 0.06, "N": -1.24, "Cl": -0.14}, "charges_of_unlike_sites_e": {"C1": 0.16, "C2": 0.19, "C3": 0.19, "C4": 0.16, "C5": 0.97, "C6": -0.04, "C7": -0.04, "C8": -0.04, "C9": -0.02, "C10": -0.04, "C11": -0.04, "C12": -0.04, "C13": -0.02}, "mean_basin_volumes_Å3": {"C": 9.8, "H": 6.7, "N": 22.4, "Cl": 27.9}}, "ground_state": {"method": "r²SCAN+rVV10", "program": "our DFT code", "energy_above_hull_meV_per_atom": 323, "magnetic_order": "none"}, "notes_on_the_results": {"notes": ["The remaining notes are on the crystal's structure and ground state.", "Its volume ends 6% smaller than in the measured structure from which it began. The calculation leaves out thermal and zero-point expansion.", "In our tests on crystals of molecules, so narrow a gap in r²SCAN+rVV10 was typically 25 to 40% narrower than HSE06's, which may itself be too narrow."]}, "run_times": {"this_property": ["Our DFT code, r²SCAN+rVV10 single point with Bader charges (80 atoms, 45 k-points): 68 s on 16 vCPUs (Intel Xeon)."]}}